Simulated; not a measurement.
{"formula": "LaCuAsP", "space_group": "I4/mmm", "property": "optical response and colour of a metal", "method": {"name": "r²SCAN", "program": "dft", "known_error": "In our tests on 21 metals, its reflectance near 633 nm missed the measured one by 4 percentage points in the median, but by 19 to 28 in copper, TiN and AuAl₂, and in an earlier test by 38 in VN."}, "notes": ["The spectrum is that of independent particles, without local fields or spin–orbit coupling. The free electrons' damping isn't calculated, but taken as 0.1 eV. The transitions between bands are smeared by 0.1 eV, and their lifetimes, which would smooth peaks and dips, are left out.", "A reflectance is a flat surface's at normal incidence, and the colour is that of its mirror reflection in daylight. They and ε are means over polarisations. The film is free-standing and has that mean ε, and the sunlight is AM1.5G. The sphere is far smaller than the wavelength, and a value for a range is a mean over photon energy. The dip is the lowest clear local minimum from 390 to 750 nm, and its place is only rough.", "r²SCAN puts the filled d bands of Cu too high, so any transitions from them begin too low, in a true metal by some tenths of an eV. r²SCAN misplaces the f levels of La, so the transitions from or to them are unreliable.", "The lowest plasmon is taken as the first energy at which ε₁ rises through zero with an ε₂ under 2, or under 5 if that zero is sharp. The strongest peak of energy loss can lie far higher. Over 8 eV ε₁ often grazes zero, so the plasmon can be many eV wide, and another zero could have counted. Its energy hasn't been tested against measurement."], "structure": {"cell": {"a": 3.925, "c": 20.58}, "sites": [["La", "4e", 0, 0, 0.1216], ["Cu", "4d", 0, 0.5, 0.25], ["As", "4c", 0, 0.5, 0], ["P", "4e", 0, 0, 0.3173]], "relaxed_in": "r²SCAN", "starting_structure": "a calculated one, made by putting other elements into a structure from the Materials Project or the Crystallography Open Database and relaxing it with the learned potential PET-OMat"}, "values": {"unscreened_plasma_energy_of_free_electrons_eV": 4.96, "least_unscreened_plasma_energy_over_polarisations_eV": 0.88, "polarisation_of_plasmon_and_onset": "across c", "lowest_plasmon_eV": 15.14, "interband_onset_eV": null, "reflectance_percent": {"450 nm": 43, "550 nm": 40, "633 nm": 44, "650 nm": 45}, "permittivity_at_633_nm": {"ε1": 4.2, "ε2": 11}, "dip_in_reflectance": {"wavelength_nm": 510, "reflectance_percent": 39}, "interband_ε2": {"0.5 eV": 13, "0.75 eV": 19, "1 eV": 15, "1.25 eV": 9.6, "1.5 eV": 11, "2 eV": 11, "3 eV": 16, "5 eV": 9.4}, "colour_CIELAB": {"L*": 70, "a*": 4, "b*": -3, "C*": 5}, "sunlight_absorbed_by_an_opaque_piece_percent": 48, "daylight_through_a_10_nm_film_percent": 37, "width_of_hyperbolic_range_eV": 0.93, "absorption_of_a_small_sphere_in_water_um2_per_um3": {"400 to 700 nm": 14, "700 to 1350 nm": 6.4}, "mean_interband_ε2_from_800_to_2500_nm": 14}, "ground_state": {"method": "r²SCAN", "program": "dft", "energy_above_hull_meV_per_atom": 0, "magnetic_order": "none"}, "notes_on_the_results": {"notes": ["The free electrons' plasma energy is 4.96 eV (6.0 across c and 0.9 along c). The plasmon is given for light polarised across c, where the crystal conducts best. That polarisation's ε₁ first rises through zero at 2.02 eV, but with an ε₂ of 11 that is too damped to count as a plasmon. The lowest zero that is sharp, or has little loss, is the plasmon at 15.14 eV.", "Up to 8 eV, the mean ε₂ of the transitions between bands has local peaks of 20 at 0.8 eV and 16 at 3.0 eV. For light polarised across c, the ε₂ of the transitions between bands is already over 1 at 0.3 eV, the lowest energy that is looked at, so no onset is given. A clear window, in which it stays under 1 just above the plasmon, is looked for only where the plasmon lies under 5 eV.", "At 633 nm, by axis, ε is −0.84 + 11i across c and 14 + 11i along c. Depending on the polarisation, it reflects 45% across c and 41% along c, a contrast of 5 points by the unrounded values.", "The absorption of a small sphere of it in water has no strong, clear peak between 0.5 and 5 eV, but rises to 50 μm² per μm³ by 5 eV. The sphere's plasmon needs ε₁ near −3.5 and a small ε₂.", "From 0.3 eV, the lowest energy that is looked at, to 1.23 eV the crystal is hyperbolic: ε₁ is negative for one polarisation and positive for another, and in both larger in size than ε₂. The loss matters least at 0.38 eV, where ε is −204 + 79i across c and 16 + 3.4i along c. Its upper end is set by the negative ε₁, and just beyond it ε is −13 + 13i across c."]}, "run_times": {"this_property": ["r²SCAN single point with independent-particle optics (8 atoms, 512 k-points, 70 empty bands, k·p interpolation between the k-points): 30 min on 4 vCPUs (AMD EPYC)."]}}